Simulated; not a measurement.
{"material": "Sc₅Si₃ on InAlAs₂(001)", "family": "metallic compounds on III–V and II–VI semiconductors", "design": {"semiconductor": "InAlAs2", "face": "(001)", "contact": "Sc5Si3"}, "name": "Sc₅Si₃ on InAlAs₂(001)", "semiconductor": "InAlAs2", "semiconductor_face": "(001)", "contact": "Sc5Si3", "contact_structure": "Mn₅Si₃ type", "contact_space_group": "P6_3/mcm", "spin": "none, so any magnetic order is left out", "terminating_element": null, "segregated_element": null, "method": "Periodic cells of alternating semiconductor and contact, each with two interfaces and its own orientation of the contact, which takes the strain. The learned potential PET-MAD chose each cell's endings and arrangement. Our DFT code then relaxed all but the semiconductor's middle in r²SCAN (PAW, 480 eV). A barrier joins r²SCAN's Fermi level to the bulk's HSE06 band edges through the electrostatic potential in that middle, with spin–orbit coupling in the valence edge. It and the interface energy are means of the cell's two interfaces. The interface energy is against the bulk semiconductor and the strained contact, whose strain energy is the learned potential's, at the chemical potentials given, which are in the middle of any range that is left free, and against the pure element for any added atoms. That with no reservoir has each cell at the potentials that favour it least, of those that the two crystals allow with the difference between the two mixed elements held as given. A relaxation has settled once its forces are under 0.12 eV/Å and the next step promises under 0.03 eV, or once they are under 0.35 eV/Å and two steps have gained under 0.03 eV.", "check_against_measurements": {"summary": "This method failed its comparison with measurements on such contacts. Against 47 published barriers of cleanly laid contacts on III–V crystals, nearly all pure metals and two on an antimony-covered face, it was 0.30 eV off (root mean square), and 0.19 eV too low on average. The difference between two contacts on one crystal was 0.22 eV off, which is worse than the 0.17 eV of predicting none, though the difference between two semiconductors under one metal did beat that. These compounds, the ordered alloys and interface energies are unchecked. So these values are this method's, and aren't known to be a real contact's.", "properties": {}}, "notes": ["arsenic's chemical potential is against its layers as r²SCAN relaxed them, which lie much further apart than in grey arsenic", "every interface is clean and at 0 K; the search lets the outer 3 to 4 Å of each crystal mix, which for a reactive metal can take up most or all of the contact, as that may be only 11 Å thick", "the search is short and can miss the lowest arrangement, and the barriers have no image lowering or band bending", "the k-mesh is shifted to leave out the zone's centre, so states at a band's very edge aren't sampled; a negative barrier means that the Fermi level lies in the band, and its size is rough", "VASP supplied the band edges' small steps from the k-mesh to the true extrema, and the spin–orbit shift", "the two mixed elements' chemical potentials differ as the energies of formation of InAs and AlAs do, or as nearly as the contact allows", "InAlAs₂ is an ordered crystal, which stands for the alloy with equal parts"], "caution": "Some of these results are doubtful; see the notes after them.", "electron_barrier_eV": 0.22, "hole_barrier_eV": 1.14, "hse06_band_gap_eV": 1.36, "interface_energy_J_per_m2": -0.37, "interface_energy_with_no_reservoir_J_per_m2": 0.33, "values_are": "means over the cells", "cells_without_a_result": 0, "barrier_standard_error_eV": 0.1, "barrier_standard_error_is": "from the 0.14 eV by which such a contact's cells usually scatter", "chemical_potentials_against_the_elements_eV": {"In": -0.37, "Al": -0.85, "As": -0.37, "Sc": -0.67, "Si": -1.11}, "cells": [{"contact_face": "(10-10)", "contact_strains_percent": [6.9, 5.4], "area_angstrom2": 103.6, "formula": "Al24As55In24Sc52Si26", "electron_barrier_eV": 0.18, "hole_barrier_eV": 1.18, "interface_energy_J_per_m2": -0.4, "rough_electron_barriers_at_the_semiconductors_upper_and_lower_faces_from_the_field_in_its_middle_eV": [0.08, 0.29], "k_mesh": [4, 2, 1], "largest_force_eV_per_angstrom": 0.069, "relaxation_settled": true, "thickest_mixed_layer_angstrom": 2.0, "contact_atoms": 78, "contact_atoms_over_3.6_angstrom_from_the_semiconductors": 48, "structure_from_the_learned_potential": {"lattice_angstrom": [[8.311, 0.0, 0.0], [0.0, 12.467, 0.0], [2.077, -3.16, 40.912]], "species": ["Sc", "Sc", "Si", "Si", "Si", "Si", "Sc", "Sc", "As", "Sc", "Sc", "Sc", "Sc", "Sc", "Sc", "Sc", "Sc", "As", "As", "As", "As", "As", "As", "In", "In", "In", "In", "In", "In", "As", "As", "As", "As", "As", "As", "Al", "Al", "Al", "Al", "Al", "Al", "As", "As", "As", "As", "As", "As", "In", "In", "In", "In", "In", "In", "As", "As", "As", "As", "As", "As", "Al", "Al", "Al", "Al", "Al", "Al", "As", "As", "As", "As", "As", "As", "In", "In", "In", "In", "In", "In", "As", "As", "As", "As", "As", "As", "Al", "Al", "Al", "Al", "Al", "Al", "As", "As", "As", "As", "As", "As", "In", "In", "In", "In", "In", "In", "As", "As", "As", "As", "As", "As", "Al", "Al", "Al", "Al", "Al", "Al", "As", "As", "Si", "As", "Sc", "As", "Sc", "As", "Sc", "Sc", "As", "Si", "Sc", "Sc", "Sc", "Sc", "Sc", "Sc", "Sc", "Sc", "Si", "Si", "Si", "Si", "Si", "Si", "Si", "Si", "Sc", "Sc", "Sc", "Sc", "Sc", "Sc", "Sc", "Sc", "Sc", "Sc", "Si", "Si", "Si", "Si", "Sc", "Sc", "Sc", "Sc", "Sc", "Sc", "Sc", "Sc", "Sc", "Sc", "Si", "Si", "Si", "Si", "Si", "Si", "Si", "Si", "Sc", "Sc", "Sc", "Sc", "Sc", "Sc", "Sc", "Sc"], "cartesian_positions_angstrom": [[6.235, 6.886, -15.135], [2.095, 9.753, -15.146], [0.881, 0.493, -15.1], [7.451, 3.667, -15.087], [7.425, 9.786, -15.081], [0.903, 6.855, -15.071], [2.024, 3.698, -15.017], [6.312, 0.482, -15.028], [4.165, 2.084, -14.731], [4.969, 4.201, -13.385], [3.362, 12.43, -13.388], [3.052, 6.918, -13.307], [5.272, 9.716, -13.316], [0.082, 11.351, -12.976], [8.245, 5.29, -12.965], [0.009, 2.085, -12.896], [8.318, 8.324, -12.802], [5.792, 6.976, -12.553], [2.534, 9.663, -12.557], [5.977, 12.432, -12.279], [2.35, 4.201, -12.272], [6.659, 3.75, -11.467], [1.67, 0.42, -11.472], [6.522, 10.088, -10.546], [1.804, 6.55, -10.544], [6.227, 1.618, -10.057], [2.077, 2.551, -10.05], [6.151, 5.975, -10.04], [2.174, 10.668, -10.039], [4.413, 10.391, -8.769], [3.911, 6.248, -8.77], [0.003, 6.236, -8.598], [8.323, 10.397, -8.6], [4.155, 2.084, -8.55], [8.308, 2.082, -8.475], [0.09, -0.012, -7.197], [8.227, 4.178, -7.195], [8.316, 8.318, -7.235], [4.223, -0.054, -7.271], [4.093, 4.224, -7.273], [4.16, 8.319, -7.352], [6.287, 0.004, -5.914], [6.148, 4.19, -5.9], [6.212, 8.306, -5.938], [2.168, -0.033, -5.9], [2.031, 4.152, -5.915], [2.107, 8.318, -5.937], [6.233, 10.389, -4.298], [6.233, 2.078, -4.298], [6.233, 6.233, -4.298], [2.078, 10.389, -4.298], [2.078, 2.078, -4.298], [2.078, 6.233, -4.298], [0.0, 10.389, -2.695], [0.0, 2.078, -2.695], [0.0, 6.233, -2.695], [4.156, 10.389, -2.695], [4.156, 2.078, -2.695], [4.156, 6.233, -2.695], [0.0, 0.0, -1.348], [8.311, 4.156, -1.348], [8.311, 8.311, -1.348], [4.156, 0.0, -1.348], [4.156, 4.156, -1.348], [4.156, 8.311, -1.348], [6.233, 0.0, 0.0], [6.233, 4.156, 0.0], [6.233, 8.311, 0.0], [2.078, 0.0, 0.0], [2.078, 4.156, 0.0], [2.078, 8.311, 0.0], [6.233, 10.389, 1.603], [6.233, 2.078, 1.603], [6.233, 6.233, 1.603], [2.078, 10.389, 1.603], [2.078, 2.078, 1.603], [2.078, 6.233, 1.603], [0.0, 10.389, 3.206], [0.0, 2.078, 3.206], [0.0, 6.233, 3.206], [4.156, 10.389, 3.206], [4.156, 2.078, 3.206], [4.156, 6.233, 3.206], [0.0, 0.0, 4.554], [8.311, 4.156, 4.554], [8.311, 8.311, 4.554], [4.156, 0.0, 4.554], [4.156, 4.156, 4.554], [4.156, 8.311, 4.554], [6.258, 0.058, 5.947], [6.206, 4.09, 5.951], [6.233, 8.3, 5.882], [2.067, 0.042, 5.941], [2.086, 4.094, 5.942], [2.078, 8.3, 5.888], [6.468, 10.402, 7.433], [5.983, 6.206, 7.449], [2.016, 10.389, 7.448], [2.126, 6.209, 7.449], [2.061, 2.067, 7.64], [6.234, 2.071, 7.673], [4.255, 10.024, 8.749], [8.203, 6.573, 8.758], [4.118, 1.659, 9.315], [0.025, 2.478, 9.332], [0.106, 10.643, 9.245], [4.027, 5.988, 9.275], [4.288, 11.715, 10.393], [8.184, 4.905, 10.424], [8.273, 8.346, 10.378], [4.174, 8.315, 10.435], [4.285, 3.792, 10.519], [8.291, 0.359, 10.606], [6.256, 12.134, 11.83], [6.236, 4.43, 11.854], [2.053, 8.3, 11.86], [6.234, 8.294, 11.889], [0.154, 10.346, 12.343], [3.002, 10.644, 12.365], [3.974, 6.255, 12.35], [1.113, 6.015, 12.419], [0.308, 3.177, 12.488], [3.96, 0.916, 12.534], [3.058, 3.518, 12.704], [1.188, 0.534, 12.754], [5.312, 10.071, 13.819], [7.141, 6.534, 13.838], [7.252, 0.509, 14.205], [5.276, 3.599, 14.23], [2.065, 8.267, 14.614], [2.044, 5.088, 14.807], [2.125, 11.465, 14.816], [2.058, 2.021, 14.871], [4.573, 6.597, 15.02], [7.89, 9.94, 15.021], [7.879, 3.539, 15.144], [4.631, 0.566, 15.162], [3.765, 9.772, 16.393], [3.733, 3.613, 16.563], [0.443, 0.467, 16.579], [0.406, 6.767, 16.404], [6.26, 2.045, 17.009], [6.24, 8.276, 16.79], [6.232, 11.39, 16.91], [6.264, 5.168, 16.911], [3.078, 0.499, 17.59], [3.081, 6.736, 17.478], [1.084, 9.818, 17.476], [1.1, 3.584, 17.583], [4.14, 9.82, 19.096], [4.135, 3.627, 19.189], [5.352, 0.455, 19.172], [5.348, 6.74, 19.11], [7.136, 9.819, 19.114], [7.136, 3.632, 19.171], [0.037, 0.45, 19.199], [0.033, 6.725, 19.105], [1.098, 9.811, 20.746], [1.102, 3.586, 20.778], [3.079, 0.476, 20.794], [3.074, 6.743, 20.736], [6.246, 11.382, 21.383], [6.238, 5.173, 21.374], [6.227, 2.043, 21.373], [6.254, 8.279, 21.349], [3.72, 9.821, 21.777], [3.74, 3.589, 21.838], [0.458, 0.498, 21.835], [0.442, 6.73, 21.792], [7.899, 9.814, 23.184], [7.873, 3.584, 23.157], [4.591, 0.498, 23.198], [4.61, 6.748, 23.143], [2.104, 2.05, 23.638], [2.07, 8.269, 23.608], [2.09, 11.39, 23.629], [2.087, 5.164, 23.56], [7.246, 0.508, 24.212], [7.215, 6.745, 24.26], [5.232, 9.817, 24.188], [5.272, 3.582, 24.276]]}, "structure_relaxed_in_r2scan": {"lattice_angstrom": [[8.311, 0.0, 0.0], [0.0, 12.467, 0.0], [2.078, -3.153, 40.89]], "species": ["Sc", "Sc", "Si", "Si", "Si", "Si", "Sc", "Sc", "As", "Sc", "Sc", "Sc", "Sc", "Sc", "Sc", "Sc", "Sc", "As", "As", "As", "As", "As", "As", "In", "In", "In", "In", "In", "In", "As", "As", "As", "As", "As", "As", "Al", "Al", "Al", "Al", "Al", "Al", "As", "As", "As", "As", "As", "As", "In", "In", "In", "In", "In", "In", "As", "As", "As", "As", "As", "As", "Al", "Al", "Al", "Al", "Al", "Al", "As", "As", "As", "As", "As", "As", "In", "In", "In", "In", "In", "In", "As", "As", "As", "As", "As", "As", "Al", "Al", "Al", "Al", "Al", "Al", "As", "As", "As", "As", "As", "As", "In", "In", "In", "In", "In", "In", "As", "As", "As", "As", "As", "As", "Al", "Al", "Al", "Al", "Al", "Al", "As", "As", "Si", "As", "Sc", "As", "Sc", "As", "Sc", "Sc", "As", "Si", "Sc", "Sc", "Sc", "Sc", "Sc", "Sc", "Sc", "Sc", "Si", "Si", "Si", "Si", "Si", "Si", "Si", "Si", "Sc", "Sc", "Sc", "Sc", "Sc", "Sc", "Sc", "Sc", "Sc", "Sc", "Si", "Si", "Si", "Si", "Sc", "Sc", "Sc", "Sc", "Sc", "Sc", "Sc", "Sc", "Sc", "Sc", "Si", "Si", "Si", "Si", "Si", "Si", "Si", "Si", "Sc", "Sc", "Sc", "Sc", "Sc", "Sc", "Sc", "Sc"], "cartesian_positions_angstrom": [[6.212, 6.988, -15.132], [2.11, 9.655, -15.139], [0.903, 0.637, -15.082], [7.424, 3.513, -15.075], [7.45, 9.708, -15.077], [0.871, 6.933, -15.069], [2.015, 3.591, -15.022], [6.31, 0.56, -15.031], [4.164, 2.078, -14.731], [5.004, 4.161, -13.358], [3.316, 12.468, -13.364], [3.007, 6.892, -13.287], [5.317, 9.744, -13.294], [0.123, 11.36, -13.11], [8.2, 5.27, -13.113], [0.003, 2.076, -12.818], [8.318, 8.318, -12.722], [5.769, 6.933, -12.553], [2.557, 9.7, -12.559], [5.982, 12.403, -12.304], [2.342, 4.232, -12.3], [6.733, 3.81, -11.408], [1.593, 0.351, -11.408], [6.477, 10.032, -10.527], [1.837, 6.598, -10.523], [6.236, 1.605, -10.115], [2.077, 2.559, -10.115], [6.175, 6.034, -10.047], [2.139, 10.589, -10.05], [4.378, 10.386, -8.722], [3.935, 6.238, -8.72], [0.024, 6.249, -8.576], [8.29, 10.375, -8.577], [4.156, 2.079, -8.582], [8.312, 2.078, -8.497], [0.072, -0.015, -7.208], [8.242, 4.171, -7.207], [8.313, 8.312, -7.214], [4.19, -0.05, -7.28], [4.123, 4.208, -7.278], [4.157, 8.313, -7.327], [6.263, 0.006, -5.907], [6.17, 4.177, -5.884], [6.21, 8.304, -5.909], [2.144, -0.021, -5.884], [2.05, 4.151, -5.906], [2.104, 8.319, -5.909], [6.233, 10.389, -4.298], [6.233, 2.078, -4.298], [6.233, 6.233, -4.298], [2.078, 10.389, -4.298], [2.078, 2.078, -4.298], [2.078, 6.233, -4.298], [0.0, 10.389, -2.695], [0.0, 2.078, -2.695], [0.0, 6.233, -2.695], [4.156, 10.389, -2.695], [4.156, 2.078, -2.695], [4.156, 6.233, -2.695], [0.0, 0.0, -1.348], [8.311, 4.156, -1.348], [8.311, 8.311, -1.348], [4.156, 0.0, -1.348], [4.156, 4.156, -1.348], [4.156, 8.311, -1.348], [6.233, 0.0, 0.0], [6.233, 4.156, 0.0], [6.233, 8.311, 0.0], [2.078, 0.0, 0.0], [2.078, 4.156, 0.0], [2.078, 8.311, 0.0], [6.233, 10.389, 1.603], [6.233, 2.078, 1.603], [6.233, 6.233, 1.603], [2.078, 10.389, 1.603], [2.078, 2.078, 1.603], [2.078, 6.233, 1.603], [0.0, 10.389, 3.206], [0.0, 2.078, 3.206], [0.0, 6.233, 3.206], [4.156, 10.389, 3.206], [4.156, 2.078, 3.206], [4.156, 6.233, 3.206], [0.0, 0.0, 4.554], [8.311, 4.156, 4.554], [8.311, 8.311, 4.554], [4.156, 0.0, 4.554], [4.156, 4.156, 4.554], [4.156, 8.311, 4.554], [6.254, 0.044, 5.921], [6.212, 4.098, 5.924], [6.232, 8.305, 5.888], [2.07, 0.043, 5.928], [2.086, 4.102, 5.925], [2.078, 8.306, 5.877], [6.455, 10.41, 7.462], [6.011, 6.199, 7.464], [2.011, 10.392, 7.46], [2.127, 6.216, 7.457], [2.068, 2.074, 7.64], [6.239, 2.067, 7.642], [4.24, 10.074, 8.772], [8.219, 6.532, 8.78], [4.143, 1.711, 9.27], [0.008, 2.43, 9.279], [0.096, 10.617, 9.243], [4.045, 6.003, 9.25], [4.228, 11.779, 10.413], [8.265, 4.831, 10.424], [8.286, 8.31, 10.395], [4.174, 8.322, 10.419], [4.299, 3.801, 10.538], [8.28, 0.359, 10.618], [6.252, 12.136, 11.834], [6.249, 4.464, 11.848], [2.071, 8.313, 11.844], [6.23, 8.3, 11.862], [0.129, 10.355, 12.379], [3.0, 10.617, 12.406], [4.026, 6.259, 12.386], [1.132, 6.056, 12.441], [0.28, 3.216, 12.562], [3.956, 0.895, 12.578], [3.053, 3.532, 12.706], [1.187, 0.52, 12.746], [5.328, 10.064, 13.837], [7.134, 6.538, 13.852], [7.258, 0.502, 14.225], [5.262, 3.601, 14.241], [2.062, 8.272, 14.612], [2.022, 5.101, 14.826], [2.174, 11.468, 14.843], [2.053, 2.026, 14.872], [4.572, 6.612, 15.015], [7.891, 9.949, 15.018], [7.866, 3.519, 15.167], [4.63, 0.616, 15.18], [3.757, 9.748, 16.406], [3.725, 3.591, 16.576], [0.444, 0.472, 16.588], [0.408, 6.785, 16.416], [6.265, 2.051, 17.059], [6.244, 8.281, 16.811], [6.19, 11.389, 16.885], [6.284, 5.176, 16.887], [3.084, 0.541, 17.596], [3.08, 6.769, 17.466], [1.078, 9.797, 17.472], [1.086, 3.586, 17.584], [4.143, 9.857, 19.099], [4.135, 3.716, 19.192], [5.338, 0.404, 19.174], [5.33, 6.7, 19.112], [7.147, 9.863, 19.115], [7.14, 3.706, 19.172], [0.03, 0.354, 19.195], [0.016, 6.712, 19.107], [1.097, 9.77, 20.754], [1.089, 3.533, 20.785], [3.079, 0.531, 20.803], [3.072, 6.813, 20.738], [6.24, 11.38, 21.424], [6.237, 5.179, 21.427], [6.238, 2.051, 21.297], [6.241, 8.276, 21.304], [3.713, 9.775, 21.768], [3.724, 3.506, 21.824], [0.453, 0.551, 21.818], [0.447, 6.814, 21.776], [7.881, 9.742, 23.186], [7.854, 3.54, 23.163], [4.607, 0.583, 23.2], [4.617, 6.793, 23.152], [2.069, 2.058, 23.714], [2.097, 8.267, 23.686], [2.082, 11.39, 23.541], [2.088, 5.167, 23.466], [7.22, 0.552, 24.202], [7.227, 6.799, 24.226], [5.256, 9.775, 24.186], [5.258, 3.521, 24.243]]}}, {"contact_face": "(11-21)", "contact_strains_percent": [-3.8, -6.7], "area_angstrom2": 86.3, "formula": "Al20As44In20Sc50Si24", "electron_barrier_eV": 0.26, "hole_barrier_eV": 1.1, "interface_energy_J_per_m2": -0.35, "rough_electron_barriers_at_the_semiconductors_upper_and_lower_faces_from_the_field_in_its_middle_eV": [0.12, 0.4], "k_mesh": [4, 4, 1], "largest_force_eV_per_angstrom": 0.088, "relaxation_settled": true, "thickest_mixed_layer_angstrom": 2.4, "contact_atoms": 74, "contact_atoms_over_3.6_angstrom_from_the_semiconductors": 45, "structure_from_the_learned_potential": {"lattice_angstrom": [[4.156, 8.311, 0.0], [-8.311, 4.156, 0.0], [-0.906, 1.618, 40.214]], "species": ["Sc", "Si", "Si", "Si", "Sc", "Sc", "Si", "Si", "Si", "Sc", "Sc", "Sc", "Sc", "Sc", "Sc", "Sc", "As", "Sc", "As", "As", "As", "In", "Sc", "In", "In", "In", "In", "As", "As", "As", "As", "As", "Al", "Al", "Al", "Al", "Al", "As", "As", "As", "As", "As", "In", "In", "In", "In", "In", "As", "As", "As", "As", "As", "Al", "Al", "Al", "Al", "Al", "As", "As", "As", "As", "As", "In", "In", "In", "In", "In", "As", "As", "As", "As", "As", "Al", "Al", "Al", "Al", "Al", "As", "As", "As", "As", "As", "In", "In", "In", "In", "In", "As", "As", "As", "As", "As", "Sc", "Al", "Al", "Al", "Al", "As", "Al", "As", "As", "As", "As", "Sc", "Sc", "Sc", "Sc", "Sc", "Sc", "Sc", "Sc", "Si", "Si", "Si", "Sc", "Sc", "Si", "Si", "Si", "Sc", "Sc", "Sc", "Sc", "Sc", "Sc", "Sc", "Sc", "Si", "Si", "Si", "Sc", "Sc", "Si", "Si", "Si", "Sc", "Sc", "Sc", "Sc", "Sc", "Sc", "Sc", "Sc", "Si", "Si", "Si", "Sc", "Sc", "Si", "Si", "Si", "Sc", "Sc", "Sc", "Sc", "Sc", "Sc", "Sc"], "cartesian_positions_angstrom": [[-0.338, 5.447, -15.595], [-2.84, 4.56, -15.228], [2.198, 6.227, -15.163], [0.595, 2.661, -14.881], [-5.122, 5.91, -14.936], [3.19, 8.688, -14.877], [-4.197, 8.547, -14.719], [-6.689, 3.695, -14.672], [-3.279, 1.901, -14.682], [-1.666, 9.393, -14.59], [-2.492, 6.688, -13.267], [-1.404, 3.167, -13.148], [0.637, 7.837, -13.159], [1.982, 4.171, -13.011], [-4.034, 10.58, -12.869], [-4.646, 3.412, -12.858], [-0.259, 5.457, -12.697], [-7.211, 5.239, -12.373], [-4.791, 6.096, -12.213], [2.803, 8.757, -12.04], [-1.693, 9.044, -11.965], [2.119, 5.979, -10.455], [-3.777, 8.142, -10.447], [-1.969, 5.579, -10.41], [-2.231, 2.522, -10.238], [-2.123, 11.259, -10.218], [-6.455, 7.077, -9.947], [-4.128, 10.303, -8.659], [0.068, 6.159, -8.742], [-4.156, 6.258, -8.592], [-0.177, 2.029, -8.591], [-0.098, 10.43, -8.631], [-4.163, 4.141, -7.224], [-4.094, 8.284, -7.15], [-0.03, -0.066, -7.264], [0.004, 4.143, -7.257], [-0.015, 8.267, -7.37], [-6.26, 4.156, -5.917], [-6.223, 8.31, -5.91], [2.038, 8.3, -5.952], [-2.072, 4.175, -5.91], [-2.005, 8.305, -5.894], [-2.078, 10.389, -4.298], [-6.233, 6.233, -4.298], [2.078, 6.233, -4.298], [-2.078, 2.078, -4.298], [-2.078, 6.233, -4.298], [-4.156, 2.078, -2.695], [-4.156, 6.233, -2.695], [-4.156, 10.389, -2.695], [0.0, 2.078, -2.695], [0.0, 6.233, -2.695], [-4.156, 4.156, -1.348], [-4.156, 8.311, -1.348], [0.0, 0.0, -1.348], [0.0, 4.156, -1.348], [0.0, 8.311, -1.348], [-6.233, 4.156, 0.0], [-6.233, 8.311, 0.0], [2.078, 8.311, 0.0], [-2.078, 4.156, 0.0], [-2.078, 8.311, 0.0], [-2.078, 10.389, 1.603], [-6.233, 6.233, 1.603], [2.078, 6.233, 1.603], [-2.078, 2.078, 1.603], [-2.078, 6.233, 1.603], [-4.156, 2.078, 3.206], [-4.156, 6.233, 3.206], [-4.156, 10.389, 3.206], [0.0, 2.078, 3.206], [0.0, 6.233, 3.206], [-4.156, 4.156, 4.554], [-4.156, 8.311, 4.554], [0.0, 0.0, 4.554], [0.0, 4.156, 4.554], [0.0, 8.311, 4.554], [-6.243, 4.152, 5.953], [-6.24, 8.276, 5.921], [2.089, 8.45, 5.932], [-2.086, 4.057, 5.931], [-2.068, 8.328, 5.859], [2.257, 6.315, 7.332], [-2.194, 6.217, 7.368], [-1.982, 10.345, 7.509], [-6.38, 6.211, 7.578], [-2.026, 2.109, 7.751], [-0.038, 6.173, 8.844], [-4.213, 6.194, 9.082], [-4.058, 10.175, 9.066], [-0.021, 10.368, 9.31], [0.078, 2.191, 9.552], [2.081, 4.618, 10.027], [0.092, 8.114, 10.346], [-4.064, 12.208, 10.424], [-3.583, 4.163, 10.562], [-0.928, 4.692, 10.676], [2.134, 7.19, 11.29], [-3.761, 6.648, 11.453], [-1.532, 7.56, 12.208], [-2.663, 11.327, 12.457], [-5.701, 7.826, 12.471], [-2.265, 2.103, 12.525], [0.158, 2.859, 12.62], [0.956, 5.936, 13.2], [-2.407, 4.775, 13.2], [-5.573, 5.122, 13.434], [-0.494, 10.063, 13.466], [3.385, 8.172, 13.502], [-3.608, 9.056, 13.576], [-1.314, 7.273, 14.867], [1.156, 8.116, 15.001], [-3.807, 6.438, 14.995], [-0.414, 4.57, 15.045], [-6.142, 7.905, 15.224], [-1.985, 2.375, 15.247], [0.641, 1.461, 15.203], [-4.283, 3.705, 15.536], [-5.123, 10.354, 15.557], [-2.627, 11.205, 15.936], [-0.238, 9.186, 16.962], [-3.332, 8.14, 16.958], [-5.519, 5.71, 16.935], [2.98, 8.546, 16.943], [-2.27, 5.064, 16.983], [0.762, 6.08, 16.989], [0.107, 3.001, 17.736], [-2.38, 2.335, 18.138], [-5.82, 8.118, 18.128], [-7.281, 4.379, 18.474], [-4.721, 10.52, 18.556], [-4.704, 3.6, 18.559], [-2.14, 9.731, 18.75], [-3.654, 6.011, 19.103], [1.303, 7.667, 19.104], [-1.231, 7.005, 19.411], [1.12, 4.908, 20.242], [-1.852, 3.916, 20.248], [0.148, 9.813, 20.271], [-4.018, 8.425, 20.265], [-0.834, 0.864, 20.285], [-6.173, 6.01, 20.28], [-2.642, 11.237, 21.133], [-5.181, 10.572, 21.427], [-4.365, 3.913, 21.437], [-1.734, 8.51, 21.796], [-3.327, 6.328, 21.987], [0.847, 7.722, 21.987], [-0.75, 5.556, 22.042], [-2.202, 1.804, 22.41], [-5.649, 7.588, 22.391], [0.184, 2.764, 22.787], [-5.754, 4.868, 23.534], [3.667, 8.016, 23.536], [1.429, 5.527, 23.586], [-2.466, 4.216, 23.596], [-3.66, 9.082, 23.56], [-0.533, 10.11, 23.572]]}, "structure_relaxed_in_r2scan": {"lattice_angstrom": [[4.156, 8.311, 0.0], [-8.311, 4.156, 0.0], [-0.921, 1.646, 40.19]], "species": ["Sc", "Si", "Si", "Si", "Sc", "Sc", "Si", "Si", "Si", "Sc", "Sc", "Sc", "Sc", "Sc", "Sc", "Sc", "As", "Sc", "As", "As", "As", "In", "Sc", "In", "In", "In", "In", "As", "As", "As", "As", "As", "Al", "Al", "Al", "Al", "Al", "As", "As", "As", "As", "As", "In", "In", "In", "In", "In", "As", "As", "As", "As", "As", "Al", "Al", "Al", "Al", "Al", "As", "As", "As", "As", "As", "In", "In", "In", "In", "In", "As", "As", "As", "As", "As", "Al", "Al", "Al", "Al", "Al", "As", "As", "As", "As", "As", "In", "In", "In", "In", "In", "As", "As", "As", "As", "As", "Sc", "Al", "Al", "Al", "Al", "As", "Al", "As", "As", "As", "As", "Sc", "Sc", "Sc", "Sc", "Sc", "Sc", "Sc", "Sc", "Si", "Si", "Si", "Sc", "Sc", "Si", "Si", "Si", "Sc", "Sc", "Sc", "Sc", "Sc", "Sc", "Sc", "Sc", "Si", "Si", "Si", "Sc", "Sc", "Si", "Si", "Si", "Sc", "Sc", "Sc", "Sc", "Sc", "Sc", "Sc", "Sc", "Si", "Si", "Si", "Sc", "Sc", "Si", "Si", "Si", "Sc", "Sc", "Sc", "Sc", "Sc", "Sc", "Sc"], "cartesian_positions_angstrom": [[-0.323, 5.423, -15.554], [-2.808, 4.506, -15.199], [2.218, 6.181, -15.14], [0.63, 2.574, -14.876], [-5.045, 5.894, -14.941], [3.157, 8.648, -14.893], [-4.19, 8.542, -14.725], [-6.686, 3.701, -14.689], [-3.27, 1.898, -14.678], [-1.645, 9.376, -14.586], [-2.495, 6.691, -13.259], [-1.36, 3.097, -13.166], [0.658, 7.781, -13.174], [1.984, 4.126, -13.056], [-4.052, 10.584, -12.882], [-4.636, 3.412, -12.866], [-0.269, 5.414, -12.664], [-7.196, 5.172, -12.422], [-4.799, 6.096, -12.214], [2.81, 8.755, -12.019], [-1.717, 9.055, -11.967], [2.103, 5.902, -10.485], [-3.786, 8.106, -10.41], [-1.981, 5.616, -10.423], [-2.242, 2.553, -10.254], [-2.112, 11.22, -10.206], [-6.496, 7.069, -9.971], [-4.148, 10.334, -8.652], [0.063, 6.186, -8.728], [-4.206, 6.28, -8.543], [-0.192, 2.058, -8.561], [-0.094, 10.435, -8.611], [-4.164, 4.155, -7.224], [-4.115, 8.314, -7.151], [-0.03, -0.042, -7.26], [0.006, 4.178, -7.255], [-0.015, 8.281, -7.355], [-6.261, 4.158, -5.903], [-6.234, 8.318, -5.884], [2.042, 8.303, -5.929], [-2.075, 4.175, -5.894], [-2.021, 8.308, -5.882], [-2.078, 10.389, -4.298], [-6.233, 6.233, -4.298], [2.078, 6.233, -4.298], [-2.078, 2.078, -4.298], [-2.078, 6.233, -4.298], [-4.156, 2.078, -2.695], [-4.156, 6.233, -2.695], [-4.156, 10.389, -2.695], [0.0, 2.078, -2.695], [0.0, 6.233, -2.695], [-4.156, 4.156, -1.348], [-4.156, 8.311, -1.348], [0.0, 0.0, -1.348], [0.0, 4.156, -1.348], [0.0, 8.311, -1.348], [-6.233, 4.156, 0.0], [-6.233, 8.311, 0.0], [2.078, 8.311, 0.0], [-2.078, 4.156, 0.0], [-2.078, 8.311, 0.0], [-2.078, 10.389, 1.603], [-6.233, 6.233, 1.603], [2.078, 6.233, 1.603], [-2.078, 2.078, 1.603], [-2.078, 6.233, 1.603], [-4.156, 2.078, 3.206], [-4.156, 6.233, 3.206], [-4.156, 10.389, 3.206], [0.0, 2.078, 3.206], [0.0, 6.233, 3.206], [-4.156, 4.156, 4.554], [-4.156, 8.311, 4.554], [0.0, 0.0, 4.554], [0.0, 4.156, 4.554], [0.0, 8.311, 4.554], [-6.242, 4.168, 5.939], [-6.24, 8.275, 5.905], [2.088, 8.461, 5.918], [-2.089, 4.064, 5.923], [-2.071, 8.308, 5.856], [2.211, 6.319, 7.325], [-2.238, 6.206, 7.396], [-2.001, 10.348, 7.488], [-6.36, 6.226, 7.595], [-2.028, 2.116, 7.757], [-0.064, 6.151, 8.84], [-4.222, 6.102, 9.123], [-4.086, 10.191, 9.032], [-0.036, 10.336, 9.274], [0.063, 2.185, 9.516], [2.062, 4.673, 10.068], [0.061, 8.106, 10.349], [-4.084, 12.21, 10.413], [-3.648, 4.046, 10.693], [-0.926, 4.653, 10.674], [2.106, 7.22, 11.27], [-3.724, 6.642, 11.455], [-1.528, 7.59, 12.215], [-2.68, 11.364, 12.395], [-5.682, 7.819, 12.454], [-2.26, 2.097, 12.489], [0.152, 2.899, 12.698], [0.97, 5.93, 13.216], [-2.417, 4.757, 13.195], [-5.572, 5.158, 13.432], [-0.482, 10.141, 13.471], [3.39, 8.182, 13.497], [-3.606, 9.094, 13.586], [-1.299, 7.29, 14.864], [1.165, 8.106, 14.978], [-3.791, 6.437, 14.979], [-0.402, 4.532, 15.045], [-6.085, 7.934, 15.224], [-2.03, 2.349, 15.236], [0.621, 1.523, 15.172], [-4.276, 3.74, 15.494], [-5.129, 10.376, 15.517], [-2.619, 11.212, 15.94], [-0.233, 9.191, 16.947], [-3.338, 8.15, 16.94], [-5.574, 5.681, 16.909], [3.052, 8.556, 16.91], [-2.265, 5.073, 16.975], [0.766, 6.086, 16.969], [0.109, 3.002, 17.73], [-2.366, 2.281, 18.142], [-5.796, 8.065, 18.142], [-7.243, 4.279, 18.505], [-4.817, 10.493, 18.525], [-4.608, 3.627, 18.52], [-2.182, 9.85, 18.652], [-3.678, 6.06, 19.065], [1.294, 7.724, 19.06], [-1.232, 7.014, 19.364], [1.113, 4.916, 20.219], [-1.855, 3.927, 20.222], [0.049, 9.79, 20.252], [-3.926, 8.464, 20.248], [-0.832, 0.865, 20.269], [-6.173, 6.01, 20.27], [-2.643, 11.241, 21.132], [-5.176, 10.532, 21.429], [-4.346, 3.88, 21.432], [-1.699, 8.407, 21.855], [-3.421, 6.308, 21.978], [0.933, 7.759, 21.965], [-0.789, 5.668, 21.98], [-2.225, 1.857, 22.367], [-5.662, 7.653, 22.355], [0.186, 2.763, 22.755], [-5.75, 4.86, 23.509], [3.663, 8.015, 23.502], [1.35, 5.52, 23.574], [-2.409, 4.249, 23.582], [-3.66, 9.089, 23.54], [-0.527, 10.109, 23.562]]}}], "notes_on_the_results": {"notes": ["in cells 1 and 2 the two interfaces together are rich in the semiconductor's anions, as the search could choose among a face's endings and add atoms; a real contact with fewer to draw on could have another barrier", "at electron barriers under 0.08 eV the Fermi level is inside r²SCAN's own conduction band, whose electrons may hold the barrier up", "in all of its cells the two crystals have mixed, so the interface isn't abrupt: the barrier there is that of the mixed layer found, and not of the contact's own crystal and face, and the interface energy includes the heat of that reaction, as far as this thin cell and short search let it go", "the search could add or remove atoms at the chemical potentials given, as if from a reservoir, and the interface energy includes what that gained; had the two crystals been their only source, with pure elements left over or the alloy's proportions shifted, the same cells would give 0.33 J/m², or less if those elements reacted in turn", "along (001) this ordered alloy is a stack of pure planes, and the search tried only three of each face's four endings, so which parent compound's layer meets the contact, and a surplus of up to a plane, may come from that limit or from only a slight preference"]}, "run_times": ["structure search with the learned potential PET-MAD, 2 runs (158 to 181 atoms): 788 to 964 s each on 16 vCPUs (AMD EPYC).", "r²SCAN relaxation in our DFT code, 2 runs (158 to 181 atoms): 238 to 394 s each on 16 vCPUs (AMD EPYC).", "r²SCAN single point in our DFT code (181 atoms): 362 s on 60 vCPUs (Intel Xeon).", "r²SCAN single point in our DFT code (158 atoms): 144 s on 60 vCPUs (Intel Xeon)."]}